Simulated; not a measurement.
{"formula": "ZrPdAu4", "space_group": "C2/m", "property": "optical response and colour of a metal", "method": {"name": "r²SCAN", "program": "dft", "known_error": "In our tests on 21 metals, its reflectance near 633 nm missed the measured one by 4 percentage points in the median, but by 19 to 28 in copper, TiN and AuAl₂, and in an earlier test by 38 in VN."}, "notes": ["The spectrum is that of independent particles, without local fields or spin–orbit coupling. The free electrons' damping isn't calculated, but taken as 0.1 eV. The transitions between bands are smeared by 0.1 eV, and their lifetimes, which would smooth peaks and dips, are left out.", "A reflectance is a flat surface's at normal incidence, and the colour is that of its mirror reflection in daylight. They and ε are means over polarisations. The film is free-standing and has that mean ε, and the sunlight is AM1.5G. The sphere is far smaller than the wavelength, and a value for a range is a mean over photon energy. The dip is the lowest clear local minimum from 390 to 750 nm, and its place is only rough.", "r²SCAN puts the filled d bands of Au too high, so any transitions from them begin too low, in a true metal by some tenths of an eV.", "The lowest plasmon is taken as the first energy at which ε₁ rises through zero with an ε₂ under 2, or under 5 if that zero is sharp. The strongest peak of energy loss can lie far higher. Over 8 eV ε₁ often grazes zero, so the plasmon can be many eV wide, and another zero could have counted. Its energy hasn't been tested against measurement."], "structure": {"cell": {"a": 5.09, "b": 8.756, "c": 5.087, "beta": 112.61}, "sites": [["Zr", "2a", 0, 0, 0], ["Pd", "2d", 0, 0.5, 0.5], ["Au", "4g", 0, 0.3348, 0], ["Au", "4h", 0, 0.1639, 0.5]], "relaxed_in": "r²SCAN", "starting_structure": "a calculated one from the Alexandria database"}, "values": {"unscreened_plasma_energy_of_free_electrons_eV": 3.6, "least_unscreened_plasma_energy_over_polarisations_eV": 3.36, "polarisation_of_plasmon_and_onset": "in the direction in which the crystal conducts best", "lowest_plasmon_eV": 10.67, "interband_onset_eV": null, "reflectance_percent": {"450 nm": 49, "550 nm": 49, "633 nm": 53, "650 nm": 54}, "permittivity_at_633_nm": {"ε1": 2.8, "ε2": 20}, "dip_in_reflectance": {"wavelength_nm": 520, "reflectance_percent": 48}, "interband_ε2": {"0.5 eV": 36, "0.75 eV": 39, "1 eV": 44, "1.25 eV": 35, "1.5 eV": 26, "2 eV": 20, "3 eV": 19, "5 eV": 9.4}, "colour_CIELAB": {"L*": 76, "a*": 3, "b*": 1, "C*": 3}, "sunlight_absorbed_by_an_opaque_piece_percent": 44, "daylight_through_a_10_nm_film_percent": 25, "width_of_hyperbolic_range_eV": 0.0, "absorption_of_a_small_sphere_in_water_um2_per_um3": {"400 to 700 nm": 13, "700 to 1350 nm": 4.5}, "mean_interband_ε2_from_800_to_2500_nm": 37}, "ground_state": {"method": "r²SCAN", "program": "dft", "energy_above_hull_meV_per_atom": 48, "magnetic_order": "none"}, "notes_on_the_results": {"notes": ["The free electrons' plasma energy is 3.60 eV (3.8 at 36° from a, 3.6 along b and 3.4 at 14° from c). The plasmon is given for light polarised in the direction in which the crystal conducts best. That polarisation's ε₁ first rises through zero at 0.47 eV, but with an ε₂ of 48 that is too damped to count as a plasmon. The lowest zero that is sharp, or has little loss, is the plasmon at 10.67 eV.", "Up to 8 eV, the mean ε₂ of the transitions between bands has a local peak of 44 at 1.0 eV. For light polarised in the direction in which the crystal conducts best, the ε₂ of the transitions between bands is already over 1 at 0.3 eV, the lowest energy that is looked at, so no onset is given. A clear window, in which it stays under 1 just above the plasmon, is looked for only where the plasmon lies under 5 eV.", "At 633 nm, by axis, ε is −6.1 + 17i at 51° from a, 5.5 + 21i along b and 9.0 + 21i at 28° from c. Depending on the polarisation, the reflectance runs from 50 to 59%, a contrast of 9 points.", "The absorption of a small sphere of it in water has no strong, clear peak between 0.5 and 5 eV, but rises to 50 μm² per μm³ by 5 eV. The sphere's plasmon needs ε₁ near −3.5 and a small ε₂.", "From 1.06 eV to 2.43 eV, ε₁ is negative for one polarisation and positive for another, and that is the widest of several such stretches. But to count as hyperbolic it has to be larger in size than ε₂ in both, and no such range is 0.05 eV wide. Within that stretch it comes nearest at 1.88 eV, where ε is −8.4 + 18i at 50° from a and 9.4 + 20i at 28° from c."]}, "run_times": {"this_property": ["r²SCAN single point with independent-particle optics (6 atoms, 576 k-points, 96 bands, k·p interpolation between the k-points): 1.9 min on 4 vCPUs (AMD EPYC)."]}}